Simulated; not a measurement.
{"formula": "Hf2ON2", "space_group": "P1", "property": "doping limits", "method": {"name": "r²SCAN supercells of the charged native defects, at one k-point, relaxed in VASP, given their energies by single points in our DFT code, corrected for their size, and set against HSE06's band edges", "program": "VASP 6.6.1 for the supercells' structures, with our DFT code for their energies, our DFT code for the band edges and the permittivity, and pydefect 0.10.1 for the correction", "known_error": "Where two crystals' limits differed by 0.75 eV or more, the one with the lower value had reached the higher measured carrier density in 26 of 26 p-type pairs, mostly against three oxides, and 36 of 47 n-type ones, and in wide gaps the limits can be too hopeful by 0.7 eV or more. Those tests had VASP's energies for the supercells, and not our DFT code's. The cells weren't relaxed again in our DFT code, which would usually change the energies only slightly."}, "notes": ["A limit is the Fermi level at which the first of these native defects costs nothing, and says nothing of whether a dopant dissolves or is shallow.", "The remaining notes are on the crystal's structure and ground state.", "The gap in r²SCAN is typically 20 to 30% too narrow, by our tests."], "caution": "The crystal's structure or ground state is in some doubt; see the notes after the results.", "values": {"host_band_gap_eV": 3.16, "p_type_limit_above_valence_band_eV": 1.79, "n_type_limit_below_conduction_band_eV": 1.2, "growth_for_these_limits": "the best for each doping"}, "structure": {"cell": {"a": 8.684, "b": 8.703, "c": 8.708, "alpha": 109.33, "beta": 109.51, "gamma": 109.39}, "sites": [["Hf", "1a", 0, 0, 0], ["Hf", "1a", 0.0101, 0.5, 0.5016], ["Hf", "1a", 0.036, 0.2511, 0.7815], ["Hf", "1a", 0.2265, 0.4716, 0.2614], ["Hf", "1a", 0.2621, 0.2144, 0.4668], ["Hf", "1a", 0.2725, 0.7152, 0.9689], ["Hf", "1a", 0.3003, 0.0375, 0.7523], ["Hf", "1a", 0.4831, 0.7432, 0.7117], ["Hf", "1a", 0.5101, 0.001, 0.4894], ["Hf", "1a", 0.5303, 0.5073, 0.0077], ["Hf", "1a", 0.5488, 0.2533, 0.2856], ["Hf", "1a", 0.7275, 0.9585, 0.2493], ["Hf", "1a", 0.7551, 0.7825, 0.5299], ["Hf", "1a", 0.7696, 0.2968, 0.0369], ["Hf", "1a", 0.7929, 0.5306, 0.7409], ["Hf", "1a", 0.9803, 0.7546, 0.2206], ["O", "1a", 0.0552, 0.9895, 0.766], ["O", "1a", 0.0639, 0.7807, 0.0134], ["O", "1a", 0.2375, 0.7772, 0.7392], ["O", "1a", 0.2675, 0.2704, 0.7287], ["O", "1a", 0.2849, 0.238, 0.2262], ["O", "1a", 0.2885, 0.5127, 0.0482], ["O", "1a", 0.5558, 0.0291, 0.7769], ["O", "1a", 0.7884, 0.2304, 0.2672], ["N", "1a", 0.0089, 0.4627, 0.7349], ["N", "1a", 0.024, 0.5448, 0.2754], ["N", "1a", 0.2409, 0.9575, 0.475], ["N", "1a", 0.2532, 0.4657, 0.5156], ["N", "1a", 0.4645, 0.9669, 0.2257], ["N", "1a", 0.4765, 0.727, 0.45], ["N", "1a", 0.5003, 0.2602, 0.0321], ["N", "1a", 0.5177, 0.7343, 0.9622], ["N", "1a", 0.5436, 0.2743, 0.5446], ["N", "1a", 0.7433, 0.4907, 0.9544], ["N", "1a", 0.7447, 0.7663, 0.7746], ["N", "1a", 0.7518, 0.7271, 0.2706], ["N", "1a", 0.7752, 0.5336, 0.4843], ["N", "1a", 0.7886, 0.047, 0.5361], ["N", "1a", 0.9653, 0.2254, 0.984], ["N", "1a", 0.9786, 0.0157, 0.2351]], "relaxed_in": "r²SCAN", "starting_structure": "a calculated one from the Materials Project"}, "ground_state": {"method": "r²SCAN", "program": "our DFT code", "energy_above_hull_meV_per_atom": 6, "magnetic_order": "none"}, "notes_on_the_results": {"notes": ["The limits are from vacancies of Hf, O and N; interstitial Hf, O and N; the antisites O on N, O on Hf, N on Hf, Hf on O, Hf on N and N on O. Of the sites of Hf, O and N, only three each were calculated. Net charges are in brackets, with any spin. With its electrons paired, each is taken at its usual charges, or, if it has none, at growing charges of both signs, up to one that is too great for it, and beyond 4 only as far as its ions' full charges lead. Unpaired electrons are tried where one of those states has a level for them. A listed state needn't be the defect's stable one anywhere in the gap, and at a high charge may include carriers that the host traps beside it. The supercell has 80 atoms, and its images lie 10.0 Å apart. There, at one mean-value k-point, away from Γ, VASP relaxed 208 defect structures with PBEsol, and then, with r²SCAN, each defect's best at each charge that it held. A relaxation stops, often at its first step in the second functional, once it is predicted to gain under 4 meV more in the first or 8 meV in the second, and that gain is counted. One that runs out of steps may have up to 50 meV left. The size correction (after Kumagai and Oba) uses a static permittivity of 24 to 26 by axis.", "Aligned by the mean electrostatic potential, HSE06's valence-band top lies 0.46 eV below r²SCAN's, and its conduction-band bottom 0.25 eV above r²SCAN's, whose gap is 2.45 eV with the supercell's settings. These values leave out spin–orbit coupling, which hardly changes the ground state's gap. HSE06 can make a gap this wide too narrow, and both limits too hopeful. In our tests the limits were up to 0.7 eV too hopeful in main-group oxides and nitrides, and the gaps fell shortest in salts, while those of titanates and a tantalate were about right. The chemical potentials are bounded by the crystal's competing phases, calculated in our DFT code with r²SCAN at 0 K, and by N₂ and O₂ at 1000 K and 1 bar, with free energies from CODATA and the NIST-JANAF tables. Any lower form of its own formula is ignored. These energies put the crystal 3 meV per atom above its competing phases of other formulas, which is within the functional's error, so it is taken as level with them, which narrows the chemical potentials' range or fixes them.", "The formation energies and limits are from single points in our DFT code with r²SCAN, at the same k-point, on the structures that VASP relaxed in that functional. The elements' energies are our DFT code's too, as the chemical potentials are. The structures, the spins and the orbitals that decide which states count are VASP's. So are r²SCAN's own gap and band edges above.", "p-type limit: 1.79 eV, counted from the valence-band top into the gap. With the Fermi level there, O on N (+) costs nothing. This is with chemical potentials, counted from the elements at 0 K, of −3.00 eV for Hf, −4.28 eV for O and −1.03 eV for N, in equilibrium with N₂ gas at 1000 K and 1 bar, solid Hf₃N₄ from the Materials Project and solid Hf₃O₃N₂ from our own calculations. The limit depends on how stable solid Hf₃O₃N₂ really is, for which only a predicted structure was used.", "In that growth, with the Fermi level at the valence-band top, the formation energies, in the order in which the donors would pin it, are −1.79 eV for O on N (+), −2.86 eV for the N vacancy (3+), −1.48 eV for the O vacancy (2+), −1.40 eV for the N vacancy (2+, spin 1/2), −3.24 eV for Hf on N (7+), −1.80 eV for Hf on N (6+, spin 1/2), −1.26 eV for Hf on O (6+), −1.04 eV for Hf on O (5+, spin 1/2), −0.07 eV for Hf on N (5+), 0.31 eV for Hf on O (4+), 0.14 eV for the O vacancy (+, spin 1/2), 0.51 eV for interstitial Hf (3+, spin 1/2), 1.74 eV for Hf on N (4+, spin 1/2), 0.51 eV for the N vacancy (+), 1.41 eV for interstitial N (2+, spin 1/2), 2.24 eV for Hf on O (3+, spin 1/2), 3.49 eV for Hf on N (3+, spin 1), 6.36 eV for N on Hf (3+), 5.23 eV for Hf on O (2+, spin 1), 5.55 eV for N on Hf (2+, spin 1/2), 5.71 eV for Hf on N (2+, spin 1/2), 4.98 eV for N on Hf (+), 7.67 eV for Hf on O (+, spin 1/2), 8.12 eV for Hf on N (+) and 10.39 eV for O on Hf (+, spin 1/2). The energy of interstitial N (3+) isn't given, since its structure may not be the lowest. The energy of interstitial Hf (4+) isn't given, since its structure may not be the lowest. The energy of interstitial N (+) isn't given, since its structure may not be the lowest. Where a defect costs more at a greater charge, by these energies it never takes that charge with the Fermi level in the gap. For a lower form of interstitial N (+) there is only a rough estimate from PBEsol, by which it would pin the Fermi level later. O on N (+) has 4 Hf at 2.18 to 2.29 Å, where N had 4 Hf at 2.13 to 2.24 Å.", "n-type limit: 1.20 eV, counted from the conduction-band bottom into the gap. With the Fermi level there, N on O (−) costs nothing. This is with chemical potentials, counted from the elements at 0 K, of −2.37 eV for Hf, −4.59 eV for O and −1.50 eV for N, in equilibrium with solid Hf₃N₄ from the Materials Project, solid Hf₃O₃N₂ from our own calculations and solid Hf₇N₈ from OQMD. The limit depends on how stable solid Hf₃O₃N₂ and solid Hf₇N₈ really are, for which only a predicted structure was used.", "In that growth, with the Fermi level at the conduction-band bottom, the formation energies, in the order in which the acceptors would pin it, are −1.20 eV for N on O (−), 0.12 eV for the Hf vacancy (4−), 2.19 eV for O on Hf (6−), 3.90 eV for N on Hf (7−), 3.31 eV for N on Hf (5−), 3.79 eV for O on Hf (5−, spin 1/2), 4.78 eV for N on Hf (6−, spin 1/2), 1.74 eV for interstitial N (2−, spin 1/2), 3.93 eV for O on Hf (4−), 4.17 eV for N on Hf (4−, spin 1/2), 3.68 eV for the N vacancy (3−), 2.88 eV for the N vacancy (2−, spin 1/2), 5.45 eV for N on Hf (3−), 5.71 eV for O on Hf (3−, spin 1/2), 8.71 eV for Hf on O (4−), 5.39 eV for N on Hf (2−, spin 1/2), 9.15 eV for Hf on N (3−, spin 1), 3.37 eV for the N vacancy (−), 7.56 eV for O on Hf (2−, spin 1), 8.90 eV for Hf on O (2−), 9.14 eV for Hf on N (2−, spin 1/2), 6.09 eV for N on Hf (−), 8.97 eV for Hf on N (−), 8.99 eV for Hf on O (−, spin 1/2) and 10.60 eV for O on Hf (−, spin 1/2). The energy of interstitial N (−) isn't given, since its structure may not be the lowest. The energy of interstitial N (3−) isn't given, since its structure may not be the lowest. The energy of interstitial O (2−) isn't given, since its structure may not be the lowest. Where a defect costs more at a greater charge, by these energies it never takes that charge with the Fermi level in the gap. N on O (−) has 4 Hf at 2.06 to 2.24 Å, where O had 4 Hf at 2.10 to 2.33 Å.", "O on Hf (2+) is left out, since it doesn't hold that charge here, and takes electrons from the valence band or from distant atoms. Hf on O (3−) and Hf on N (4−) are left out, since each doesn't hold that charge here, and gives electrons to the conduction band or to distant atoms. Whether a defect holds a charge was tested only in PBEsol or r²SCAN, so a state that is left out might be held with the Fermi level between r²SCAN's band edge and HSE06's. A hole or an electron in a wide orbital that is made of a band's own states is taken to move with that band's edge from r²SCAN to HSE06. The formation energies above include that change, which is 0.93 eV for N on Hf (3+), 0.50 eV for the N vacancy (3−), 0.50 eV for the N vacancy (−), 0.46 eV for O on Hf (−, spin 1/2), 0.25 eV for Hf on N (3−, spin 1) and 0.25 eV for Hf on N (2−, spin 1/2).", "The remaining notes are on the crystal's structure and ground state.", "The crystal lies 6 meV per atom above another structure of this formula, one from the Materials Project in space group P1 too but with its atoms arranged differently."]}, "run_times": {"this_property": ["Our DFT code, r²SCAN single point (40 atoms, 3×3×3 k-mesh): 17 s on 16 vCPUs (AMD EPYC).", "Our DFT code, HSE06 single point with band energies (40 atoms, 3×3×3 k-mesh, bands at 3 k-points): 11 min on 32 vCPUs (Intel Xeon).", "Our DFT code, r²SCAN single point with band energies (40 atoms, 48 k-points, bands at 4 k-points): 1.7 min on 16 vCPUs (Intel Xeon).", "Our DFT code, r²SCAN DFPT Γ-point phonons, permittivity and Born charges with their ground state (40 atoms, 3×3×3 k-mesh, further k-points of its own for the field's response): 9.5 min on 16 vCPUs (AMD EPYC).", "pydefect, finite-size charge corrections, 273 runs: 1 to 4 s each on 4 vCPUs, summing to 10 min.", "Our DFT code, r²SCAN single point, 57 runs (1 k-point): from 30 s (79 atoms, charged cell) to 7.8 min (80 atoms, spin-polarised, charged cell) on 4 vCPUs (Intel Xeon), summing to 1.9 h.", "Its runs, timed or not, include those on the perfect crystal, and any on an element, but not those behind its hull of competing phases."]}}